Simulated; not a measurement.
{"formula": "Li7CoN4", "space_group": "P4_2/nmc", "property": "refractive index and optical absorption", "method": {"name": "r²SCAN by independent particles, moved to HSE06's gap, without excitons, local fields, phonons or spin–orbit coupling", "program": "dft"}, "notes": ["The onsets share the error of HSE06's gap. In our tests on eight compounds of Cr, Fe, Co or Ni without moments, HSE06's gap was always wider than the measured one, by 0.5 to 2.3 eV, about as much as it lay above plain r²SCAN's."], "caution": "Some of these results are doubtful; see the notes after them.", "values": {"refractive_index_at_long_wavelengths": 2.62, "electronic_permittivity": 6.86, "refractive_index_at_589_nm": 3.92, "refractive_index_at_589_nm_by_polarisation": {"across c": 4.37, "along c": 2.91}, "birefringence_at_long_wavelengths": 0.268, "birefringence_at_589_nm": 1.452, "abbe_number": null, "onset_of_direct_absorption_at_1_per_μm_eV": 2.0, "onset_above_band_gap_eV": 0.25, "onset_of_direct_absorption_at_10_per_μm_eV": 2.06, "direct_absorption_at_589_nm_per_μm": 17, "efficiency_of_an_ideal_solar_cell_0.5_μm_thick_by_direct_absorption_percent": 19.5}, "structure": {"origin_choice": 2, "cell": {"a": 6.657, "c": 4.779}, "sites": [["Li", "2a", 0.75, 0.25, 0.75], ["Li", "4d", 0.25, 0.25, 0.1492], ["Li", "8f", 0.011, 0.989, 0.25], ["Co", "2b", 0.75, 0.25, 0.25], ["N", "8g", 0.25, 0.5244, 0.9582]], "relaxed_in": "r²SCAN", "starting_structure": "a guess, made by putting other elements into another crystal's structure, and relaxing or resizing it with learned potentials"}, "ground_state": {"method": "r²SCAN", "program": "dft", "energy_above_hull_meV_per_atom": 0, "magnetic_order": "none"}, "notes_on_the_results": {"notes": ["The shift to HSE06's gap, of 1.31 eV, is probably set by d or f levels. It would then be false for the other transitions, and this spectrum far from the real one.", "Every transition is moved up by 1.31 eV, which makes the least direct gap 1.90 eV, as in HSE06. The band gap in HSE06 is 1.75 eV, and without phonons nothing is absorbed between the two.", "The transition across r²SCAN's least direct gap, at Γ, is forbidden or nearly so: its Kane energy 2|p|²/m is under 0.01 eV. The first transition at that point whose mean Kane energy is 1 eV or more lies 2.25 eV higher.", "Some polarisation reaches 1 per μm at 2.00 eV, and at 2.19 eV all of them do, a spread of 0.19 eV. By axis, it is first reached at 2.00 eV across c and 2.19 eV along c.", "Up to 9 eV, the mean ε₂, smoothed by 0.1 eV, has peaks of 11 at 2.3 eV, 7.9 at 4.2 eV, 5.4 at 5.8 eV and 8.7 at 6.5 eV.", "Light of 589 nm lies above the direct gap, so the index there is the real part of a complex one, which we haven't tested and which can change fast with the wavelength. The mean index doesn't rise from 656 nm to 486, where it is 3.32 and 2.42, so it has no Abbe number.", "Sunlight (AM1.5G) offers 21.1 mA/cm² above the band gap of 1.75 eV, of which a film 500 nm thick on a mirror, with no reflection at its front, absorbs 14.7 by direct transitions. With only the radiative loss of a perfect absorber with that gap, a film's efficiency would be 19.5%. That is as uncertain as the absorption near the edge.", "The shift exceeds the gap that it corrects, so the strength of the absorption near the edge is uncertain.", "The remaining notes are on the crystal's structure and ground state.", "In r²SCAN, a gap as narrow as this crystal's is often half the real one, or less."], "on_the_method": {"known_error": "In our test on pyrite, in which so large a shift was set by d levels, this method put the edge of absorption over 1 eV too high."}}, "run_times": {"this_property": ["HSE06 single point with band energies (24 atoms, 64 k-points, bands at 2 k-points): 17 s on 16 vCPUs (AMD EPYC).", "r²SCAN single point with independent-particle optics (24 atoms, 144 k-points, 36-point k-mesh for the optics, 123 bands, k·p interpolation between the k-points): 59 s on 4 vCPUs (Intel Xeon).", "r²SCAN single point with independent-particle optics (24 atoms, 144 k-points, 1 k-point for the optics, 39 empty bands): 27 s on 4 vCPUs (Intel Xeon).", "Together these used 10 vCPU-minutes."]}}